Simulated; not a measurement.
{"formula": "CeSc3(BO3)4", "space_group": "R32", "property": "magnetic ground state among collinear orders", "method": {"name": "r²SCAN+U (U = 1 eV on Ce)", "program": "dft", "known_error": "On oxides and halides of Ce and uranium we have tested it on only two measured magnets, which are too few to give its error."}, "notes": ["The moments are spins alone, and a site's is that within a sphere whose radius is about 0.4 of its atom's shortest bond.", "The electrons with a U may settle in several states, and this is the lowest that a search found in this cell. The moment on Ce is the spin alone, without the orbital moment, which opposes the spin and is usually larger.", "In our tests on UO₂, CeO₂ and CeF₃, the gap in r²SCAN+U was about 1 to 3 eV too narrow (against the measured gaps in Chen and Kaltsoyannis, J. Phys. Chem. C 126, 11426, 2022; Lukens et al., Chemical Science, 2023; and Itoh et al., Journal of Luminescence, 2009)."], "caution": "Some of these results are doubtful; see the notes after them.", "values": {"magnetic_order": "ferromagnetic", "kind_of_order_is_decided_in_this_method": false, "net_moment_μB_per_formula_unit": 1.0, "magnetisation_T": 0.053, "site_moments_μB": {"Ce": 0.96}, "list_of_orders": [{"order": "spins opposed in 1/3 of the Ce–Ce pairs at 6.26 Å", "energy_meV_per_magnetic_atom": 0.0}, {"order": "parallel spins", "energy_meV_per_magnetic_atom": 0}, {"order": "spins opposed in all of the Ce–Ce pairs at 6.26 Å", "energy_meV_per_magnetic_atom": 0.1}, {"order": "spins opposed in 2/3 of the Ce–Ce pairs at 6.26 Å", "energy_meV_per_magnetic_atom": 0.1}]}, "structure": {"cell": {"a": 9.818, "c": 7.959}, "sites": [["Ce", "3a", 0, 0, 0], ["Sc", "9d", 0.4515, 0, 0], ["B", "3b", 0, 0, 0.5], ["B", "9e", 0.5503, 0, 0.5], ["O", "9e", 0.1404, 0, 0.5], ["O", "9e", 0.4101, 0, 0.5], ["O", "18f", 0.0206, 0.8082, 0.1812]], "relaxed_in": "r²SCAN+U (U = 1 eV on Ce)", "starting_structure": "a measured one from the Crystallography Open Database"}, "ground_state": {"method": "r²SCAN+U", "program": "dft", "energy_above_hull_meV_per_atom": 0}, "notes_on_the_results": {"notes": ["By their coarse meshes of k-points, the list's energies can be several meV off.", "The lowest orders that were compared lie within 1 meV per magnetic atom of each other, so in this method the crystal would order only below about 10 K, if at all, unless other pairs of spins couple more strongly.", "Learned potentials relaxed some other structures of this formula and put them higher, and DFT didn't calculate them, so one may still be lower.", "The magnetic order is undecided, since the lowest states are too close to rank with confidence. One of them has opposed spins and no net moment, and the values are for another. The pairs that O bridges at over 140° are Ce–O–Ce at 6.26 Å (148°).", "This is the lowest state found from five collinear starts. The list's distances and energies, per Ce, are from rougher runs with fewer k-points, on the structure relaxed from parallel spins. With the full k-points, and relaxed only where that promised a gain, the best other state lies within 0.1 meV per Ce of it. The list leaves out the state without moments, which lies at +976."]}}